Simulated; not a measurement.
{"material": "amorphous Sb₂₉Ge₂₆Te₂₄Se₂₁", "nominal_atomic_percent": {"Ge": 26.0, "Sb": 29.0, "Se": 21.0, "Te": 24.0}, "how_its_cells_were_made": "A learned potential (a NEP) cooled 6 melts of about 100 atoms (starting temperature 1200 K) at 0.7 K/ps, under 0.3 GPa, and another, PET-MAD, annealed them. VASP, in r²SCAN+rVV10 without spin, then relaxed each glass's atoms and volume at 0 K. The melts were cooled under a load, which was chosen to bring six trial glasses near their measured densities. So fast a quench leaves more disorder than a real glass has, and the composition may really crystallise or unmix.", "cell": "Number 5 of 6. One cell's values scatter about the glass's.", "atoms_in_the_cell": {"Ge": 25, "Sb": 28, "Se": 20, "Te": 23}, "structure": {"method": "A learned potential's quench, last relaxed in r²SCAN+rVV10 by our DFT code.", "cubic_cell_side_angstrom": 14.342, "positions_angstrom": {"Ge": [[5.53, 8.87, 7.91], [1.33, 9.21, 9.19], [0.41, 4.25, 13.81], [11.32, 6.98, 6.84], [11.07, 6.04, 11.49], [9.65, 9.36, 10.39], [0.65, 14.23, 3.98], [8.45, 3.42, 3.2], [9.07, 4.91, 1.27], [7.3, 5.23, 8.59], [6.75, 10.62, 4.82], [14.22, 1.23, 1.38], [11.74, 12.42, 10.65], [7.23, 7.26, 7.18], [3.55, 10.65, 0.33], [10.08, 1.62, 2.67], [11.4, 12.67, 2.93], [9.33, 8.55, 6.8], [2.59, 0.79, 1.01], [0.86, 11.45, 12.88], [1.39, 7.32, 12.02], [7.7, 11.91, 12.53], [4.82, 3.24, 9.28], [5.65, 3.11, 0.85], [2.16, 0.9, 7.97]], "Sb": [[0.31, 13.23, 8.5], [4.92, 9.7, 10.42], [9.25, 4.24, 10.52], [10.08, 2.46, 6.54], [11.16, 9.38, 2.24], [13.21, 2.63, 9.51], [11.6, 6.55, 4.15], [3.96, 2.43, 4.56], [1.69, 10.17, 2.31], [4.77, 8.98, 4.01], [6.65, 6.77, 4.54], [11.17, 2.09, 11.41], [2.91, 11.48, 9.2], [11.24, 4.44, 8.33], [6.56, 13.58, 1.99], [13.87, 8.04, 7.16], [3.6, 11.81, 6.44], [6.27, 3.23, 7.03], [14.19, 7.93, 4.25], [0.97, 5.22, 4.5], [8.38, 8.3, 14.01], [9.97, 14.31, 9.86], [12.69, 3.95, 4.64], [2.47, 7.41, 1.68], [9.44, 10.9, 8.17], [3.36, 1.66, 12.1], [13.6, 9.88, 0.64], [9.18, 0.25, 0.54]], "Se": [[10.8, 0.12, 4.37], [6.49, 11.0, 7.17], [11.49, 7.88, 10.01], [5.66, 1.77, 10.94], [2.57, 7.29, 9.8], [8.05, 1.42, 7.83], [5.39, 5.44, 10.06], [6.59, 11.7, 10.36], [4.91, 0.86, 14.21], [7.25, 12.91, 4.44], [0.14, 9.5, 11.33], [3.26, 12.17, 12.83], [14.17, 1.95, 13.33], [6.45, 1.98, 3.06], [2.41, 2.88, 9.37], [8.84, 4.47, 5.35], [8.66, 9.12, 4.5], [8.28, 14.19, 11.87], [9.69, 11.49, 1.69], [3.62, 8.65, 6.44]], "Te": [[3.18, 13.68, 3.15], [10.44, 10.89, 12.42], [1.21, 1.99, 5.74], [6.8, 6.35, 0.91], [4.22, 5.23, 5.37], [12.3, 10.93, 8.53], [6.04, 10.65, 1.25], [8.31, 2.84, 13.96], [13.6, 5.19, 11.37], [14.1, 7.03, 0.82], [2.98, 4.38, 12.87], [2.85, 3.33, 2.1], [12.86, 13.29, 0.84], [12.48, 0.5, 7.65], [13.96, 13.51, 11.53], [3.7, 8.22, 13.55], [0.82, 12.15, 5.8], [10.87, 6.87, 13.98], [4.53, 14.29, 7.61], [7.71, 7.83, 11.25], [12.04, 10.75, 4.56], [12.14, 3.18, 1.91], [0.49, 5.42, 7.31]]}}, "density": {"method": "The volume that VASP's r²SCAN+rVV10 gave after the learned potential's quench.", "known_error": "It was about 4% under the measured density in 32 chalcogenide glasses and films.", "g_per_cm3": 5.48}, "thermal_conductivity": {"method": "Calculated by the harmonic theory of Allen and Feldman, in r²SCAN+rVV10 without spin, by our plane-wave PAW DFT code. That relaxed the cell's atoms again at its volume, to 0.003 eV/Å, and found its force constants by perturbation theory, at 300 eV and Γ. They were interpolated to 4×4×4 wavevectors. The long-ranged forces of the Born charges are left out in this cell, where the filled and empty levels at that k-point, which may be a defect's, lie within 0.5 eV, and the levels there are smeared by 0.05 eV. A mode's diffusivity sums its couplings to the others by the heat flux, and we gave that sum's delta function a Gaussian's standard deviation of 0.35 meV, which is four spacings of the lower half of the modes. The modes have Bose–Einstein statistics, and the structure is frozen at every temperature. Anharmonicity, the long free paths of sound waves, any electrons' heat and a film's interfaces are left out.", "known_error": "It usually reads low, and it failed its check on changes. For about 35 chalcogenide glasses and films at room temperature, it gave a median of about 0.75 of the measured value, and 0.6 to 1.15 for eight in ten. Most bulk selenides read about 0.7, as did Ge₂Sb₂Te₅, the best-measured film, while one laboratory's films and two Te-rich glasses mostly read high. It followed the changes among bulk Ge–Ga–Se glasses, but among like tellurides it did worse than assuming none. Other temperatures are unchecked, and many such glasses soften or crystallise below 600 K.", "at_300_k_w_per_m_k": 0.16, "along_x_y_and_z_at_300_k_w_per_m_k": [0.171, 0.168, 0.142], "by_temperature_w_per_m_k": {"100 K": 0.149, "150 K": 0.156, "200 K": 0.158, "250 K": 0.16, "300 K": 0.16, "400 K": 0.161, "500 K": 0.161, "600 K": 0.161}}, "run_times": ["r²SCAN+rVV10 relaxation, perturbation theory and Allen–Feldman sums in our DFT code (96 atoms): 771 s on 16 vCPUs (AMD EPYC)."]}